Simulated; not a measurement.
{"property": "core-level binding energies and their shifts (XPS)", "surface": "Si₀.₅Ge₀.₅(100), with OH on each dimer's Si and H on its Ge, on alternate sides of the row", "species": "AlEt3 (triethylaluminium), after a reaction on the surface. It is split into C4H11AlO (with OH from the slab, with no bond to the surface) and C2H5 (bonded to the surface's Si). Within the adsorbate 1 Al–C bond opened. Within the slab 1 Si–O bond opened.", "structure_from": "r²SCAN+rVV10 in our DFT code relaxed it, after a search with a learned potential. That search was for the whole adsorbate and met this product on the way, so other products may lie lower, and the barrier to it wasn't calculated. In that functional it lies at -1.69 eV from the clean slab and the free adsorbate.", "series": ["Core levels of the products of the adsorption of compounds of Al on Si₀.₅Ge₀.₅(100), with OH on each dimer's Si and H on its Ge, on alternate sides of the row, changing the ligands", "Core levels of the products of the adsorption of AlEt3 on the hydroxylated (100) faces of Si and Ge, changing the share of Ge", "Core levels of the products of the adsorption of AlEt3 on Si₀.₅Ge₀.₅(100), changing how the surface is ended"], "slab": "The slab was cut from the bulk crystal, with 7 atomic layers and an H-capped back. The lowest 2 layers and their H are held. The best arrangements from annealing with the learned potential PET-MAD-S were at most 0.01 eV lower in DFT. Here its cell has 28 Si, 28 Ge, 39 H, 4 O, Al and 6 C in all, on 1.22 nm², which makes 0.82 of the added species per nm². The alloy is one random arrangement, with each layer half Ge and every dimer Si–Ge, whereas Ge gathers at a real face.", "definition": "A binding energy is the energy that takes one electron out of that atom's core shell, with the other electrons relaxed and the nuclei held, as in the main line of an X-ray photoelectron spectrum (XPS). It counts from the clean face's vacuum level, with the substrate's own lines held where they are on the clean face, as spectra are aligned in practice. A measured spectrum counts from the sample's Fermi level, and so lies several eV lower, so it's the distances between the lines here, the substrate's included, that compare with one. A shift is this line less the other, so that a positive one is a higher binding energy. Its initial-state part is the change in the depth of the shell's Kohn–Sham level without a hole, and its final-state part is the rest, which is negative where the hole is better screened. Satellites, multiplets and vibrations are left out.", "method": "Plane-wave PAW DFT in VASP 6.6.1, in r²SCAN, HSE06 and PBEsol, all on that one structure, with a cutoff of 450 eV, real-space projectors, Gaussian smearing of 0.05 eV, a shifted 2×2 mesh, and the Coulomb kernel cut off across the vacuum. The PAW files are Si_GW, Ge_d, H, O, Al_GW and C. Each energy is the difference of two self-consistent total energies, with and without the hole (ΔSCF). The hole is spherical and has no spin, and the rest of the core is frozen. The runs have no spin. The electron leaves the slab. Our own classical correction turns the thin slab, with a hole in every cell, into a thick solid with one hole. It treats the hole as a charge in a layered dielectric (after Komsa and Pasquarello, Phys. Rev. Lett. 110, 095505, 2013), whose permittivity is the slab's own answer to a field in r²SCAN. With a hole the bands' fillings are held, with few or no empty bands, so VASP's warnings of too few bands and of their order are expected. The energy is minimised until a step gains under 3 meV, or for at most 16 steps (twice, if those still gain over 30), in PBEsol from the ground state's orbitals, and then in each other functional from the last one's. That aims at the state which grows out of the ground state, though where the hole pulls an empty level down, electrons can drift into it. Ge's 3d shell is in the valence, so a hole in its 3p shell stands in for one in 3d. HSE06 took one point of that mesh, plus r²SCAN's change from there to the whole mesh. Charges are Bader's, from critic2, and count the hole's own. They're only a rough guide to a shift, since a hole makes its atom's basin swell, and the border between two atoms of one element moves easily. So a species' gain of Bader electrons overstates what the hole draws from the slab, most of all where its atom is bonded to the surface. A bond here is a distance within about 0.4 Å of the sum of two covalent radii. For H that is 0.3 Å, so a line's fragment may be named without an H that bridges to the surface.", "scale": "The calculation gives only differences, so each functional is made to match one measured line of each element, which no shift depends on: Al 2p3/2 at 72.7 eV from the Fermi level in aluminium (as given by Preobrajenski et al., 2021), with HSE06 made to match r²SCAN on AlCl3 gas instead; C 1s at 290.84 eV in CH4 gas (as given by Wang and Chong, 2025); Si 2p3/2 at 107.1 eV in SiH4 gas (our estimate from the 107.3 eV that Ozaki et al., 2016 give for Si 2p, which we take for the doublet's centre); O 1s at 539.9 eV in H2O gas (as given by Ozaki et al., 2016); Ge 3d5/2 at 36.85 eV in GeH4 gas (our estimate from the unresolved doublet's 36.9 eV in Perry and Jolly, 1973, on a later calibration). ", "known_errors": "Our lab check was on bare and ended faces of Si, Ge, diamond and SiC, small organic molecules on Si and Ge, and bare III–V faces. r²SCAN missed 31 measured shifts between two lines of one element in one sample by 0.12 eV on average, or 25% of their mean size (HSE06 by 0.12 eV and PBEsol by 0.14 eV), and by 0.6 at most, and had the right sign in 24 of the 25 of 0.2 eV or more. It missed 6 distances between lines of unlike elements by 0.17 eV on average, or 0.06% (HSE06 by 0.16 eV and PBEsol by 0.24 eV), and by 0.3 at most. In a change of those from one species or surface to another it missed by 0.23 eV, or 25% of the changes' mean size. That met our own marks. It had no case like this one, with such a species on this sort of substrate, so these values' errors may be larger. The scale of Al is set in a metallic crystal, and carries over to other materials less well. On such scales r²SCAN's binding energies of gases were off from measurements by -0.1 to +0.1 eV for Sn, -1.2 to -0.3 eV for Ti, -1.1 to -0.3 eV for Cr, +0.3 to +0.4 eV for Fe and +0.2 to +0.9 eV for Co (at most 0.3%), and no other element was tested. A distance between such a line and another element's has that error too, and shifts between like compounds should be surer. On the molecules by which we chose the PAW files, r²SCAN's shifts differed on average from those of all-electron PySCF, whose whole core relaxes, by 0.15 eV for Al (6%; 6 molecules; 0.09 eV in the final-state part alone), 0.05 eV for C (1%; 10 molecules; 0.03 eV in the final-state part alone), 0.18 eV for Si (7%; 6 molecules; 0.11 eV in the final-state part alone), 0.03 eV for O (2%; 8 molecules; 0.05 eV in the final-state part alone) and 0.04 eV for Ge (1%; 5 molecules; 0.10 eV in the final-state part alone). In tests on a few insulators and semiconductors, a line moved by 0.03 eV on average and 0.16 at most with the holes twice as far apart, at the same coverage (21 holes, in PBEsol); by 0.03 eV on average and 0.10 at most with a thicker slab (9 holes, in PBEsol); by 0.01 eV on average and 0.08 at most with a finer k-mesh (15 holes, in PBEsol); by 0.03 eV on average and 0.13 at most with a cutoff of 600 eV and exact projectors (9 holes, in r²SCAN). Between our thin slabs of one compound, the distance of the substrate's own lines from each other varies by up to about 0.4 eV (0.7 in SrTiO₃). No shift of a surface species from a free molecule was checked against measurements, and such a one also has the error of the face's vacuum level. The lines are for this coverage, and include the field of the species in the other cells. In three PBEsol tests outside metals, a quarter of the coverage moved a line by 0.14 to 0.37 eV, or 14 to 27% of the species' change to the vacuum level. A line also depends on its structure: bonds 0.02 Å shorter moved one molecule's Hf 4f by 0.22 eV.", "substrate": {"about": "Its own lines are of a hole on one atom near the clean slab's middle, which is only 6 Å under its outermost atoms, moved by their initial-state shifts to the mean of that element's atoms there.", "binding_energy_eV": {"Si 2p3/2": {"r²SCAN": 103.64, "HSE06": 103.74, "PBEsol": 103.76}, "Ge 3d5/2": {"r²SCAN": 33.32, "HSE06": 33.42, "PBEsol": 33.37}}, "standard_deviation_of_those_atoms'_levels_in_r²SCAN_eV": {"Si": 0.15, "Ge": 0.1}, "electronic_permittivity_in_the_slab's_middle_in_r²SCAN": 12.2, "change_of_the_vacuum_level_from_the_clean_face's_in_r²SCAN_eV": -0.13}, "lines": [{"line": "Al 2p3/2", "atom": "Al1", "which_is": "Al in C4H10Al, bonded to 2 C, and to O of the surface", "atoms_like_it_with_itself": 1, "bond_lengths_ang": {"C": [1.95, 1.95], "surface O": [1.73]}, "height_over_the_clean_face's_outermost_heavy_atom_ang": 2.2, "binding_energy_eV": {"r²SCAN": 78.47, "HSE06": 78.5, "PBEsol": 78.34}, "shifts": [{"from": "free AlEt3's Al bonded to 3 C", "eV": {"r²SCAN": -0.43, "HSE06": -0.38, "PBEsol": -0.53}, "initial-state_part_in_r²SCAN_eV": 0.68, "final-state_part_in_r²SCAN_eV": -1.11}], "in_r²SCAN": {"bader_charge_without_and_with_the_hole_e": [2.28, 2.33], "species'_gain_of_bader_electrons_with_the_hole": 0.27, "correction_for_the_hole's_images_already_included_eV": 3.17}}, {"line": "C 1s", "atom": "C2", "which_is": "C in C2H5, bonded to 2 H and C, and to Si of the surface", "atoms_like_it_with_itself": 1, "bond_lengths_ang": {"H": [1.1, 1.1], "C": [1.53], "surface Si": [1.91]}, "height_over_the_clean_face's_outermost_heavy_atom_ang": 0.3, "binding_energy_eV": {"r²SCAN": 288.77, "HSE06": 288.83, "PBEsol": 288.79}, "shifts": [{"from": "free AlEt3's C bonded to 2 H, C and Al", "eV": {"r²SCAN": -0.59, "HSE06": -0.57, "PBEsol": -0.69}, "initial-state_part_in_r²SCAN_eV": 1.33, "final-state_part_in_r²SCAN_eV": -1.92}], "in_r²SCAN": {"bader_charge_without_and_with_the_hole_e": [-0.63, -1.36], "species'_gain_of_bader_electrons_with_the_hole": 0.28, "correction_for_the_hole's_images_already_included_eV": 2.79}}, {"line": "C 1s", "atom": "C3", "which_is": "C in C4H10Al, bonded to 2 H, C and Al", "atoms_like_it_with_itself": 2, "bond_lengths_ang": {"H": [1.1, 1.1], "C": [1.54], "Al": [1.95]}, "height_over_the_clean_face's_outermost_heavy_atom_ang": 2.6, "binding_energy_eV": {"r²SCAN": 288.56, "HSE06": 288.63, "PBEsol": 288.66}, "shifts": [{"from": "free AlEt3's C bonded to 2 H, C and Al", "eV": {"r²SCAN": -0.8, "HSE06": -0.76, "PBEsol": -0.82}, "initial-state_part_in_r²SCAN_eV": 0.31, "final-state_part_in_r²SCAN_eV": -1.11}], "in_r²SCAN": {"bader_charge_without_and_with_the_hole_e": [-0.68, -1.34], "species'_gain_of_bader_electrons_with_the_hole": 0.12, "range_of_the_like_atoms'_initial-state_shifts_from_this_one_eV": [0.0, 0.06], "correction_for_the_hole's_images_already_included_eV": 3.26}}, {"line": "C 1s", "atom": "C4", "which_is": "C in C2H5, bonded to 3 H and C", "atoms_like_it_with_itself": 1, "bond_lengths_ang": {"H": [1.09, 1.09, 1.09], "C": [1.53]}, "height_over_the_clean_face's_outermost_heavy_atom_ang": 1.2, "binding_energy_eV": {"r²SCAN": 289.14, "HSE06": 289.17, "PBEsol": 289.09}, "shifts": [{"from": "free AlEt3's C bonded to 3 H and C", "eV": {"r²SCAN": -1.21, "HSE06": -1.18, "PBEsol": -1.28}, "initial-state_part_in_r²SCAN_eV": 0.44, "final-state_part_in_r²SCAN_eV": -1.65}], "in_r²SCAN": {"bader_charge_without_and_with_the_hole_e": [0.03, -1.09], "species'_gain_of_bader_electrons_with_the_hole": 0.19, "correction_for_the_hole's_images_already_included_eV": 2.92}}, {"line": "C 1s", "atom": "C5", "which_is": "C in C4H10Al, bonded to 3 H and C", "atoms_like_it_with_itself": 2, "bond_lengths_ang": {"H": [1.09, 1.09, 1.1], "C": [1.54]}, "height_over_the_clean_face's_outermost_heavy_atom_ang": 2.2, "binding_energy_eV": {"r²SCAN": 289.37, "HSE06": 289.41, "PBEsol": 289.37}, "shifts": [{"from": "free AlEt3's C bonded to 3 H and C", "eV": {"r²SCAN": -0.97, "HSE06": -0.94, "PBEsol": -1.0}, "initial-state_part_in_r²SCAN_eV": 0.25, "final-state_part_in_r²SCAN_eV": -1.22}], "in_r²SCAN": {"bader_charge_without_and_with_the_hole_e": [0.05, -1.09], "species'_gain_of_bader_electrons_with_the_hole": 0.08, "range_of_the_like_atoms'_initial-state_shifts_from_this_one_eV": [0.0, 0.05], "correction_for_the_hole's_images_already_included_eV": 3.21}}, {"line": "Si 2p3/2", "atom": "Si6", "which_is": "surface Si bonded to Si and 2 Ge, and to C of the species", "atoms_like_it_with_itself": 1, "bond_lengths_ang": {"Si": [2.37], "Ge": [2.41, 2.45], "species C": [1.91]}, "height_over_the_clean_face's_outermost_heavy_atom_ang": -1.5, "binding_energy_eV": {"r²SCAN": 103.89, "HSE06": 103.99, "PBEsol": 103.98}, "shifts": [{"from": "the substrate's own line", "eV": {"r²SCAN": 0.26, "HSE06": 0.26, "PBEsol": 0.22}, "initial-state_part_in_r²SCAN_eV": 0.08, "final-state_part_in_r²SCAN_eV": 0.18}], "in_r²SCAN": {"bader_charge_without_and_with_the_hole_e": [0.92, -0.27], "correction_for_the_hole's_images_already_included_eV": 2.49}}, {"line": "O 1s", "atom": "O7", "which_is": "surface O bonded to H, and to Al of the species", "atoms_like_it_with_itself": 1, "bond_lengths_ang": {"H": [0.97], "species Al": [1.73]}, "hydrogen_bonds": ["accepted from O, 1.63 Å from the H"], "height_over_the_clean_face's_outermost_heavy_atom_ang": 0.9, "binding_energy_eV": {"r²SCAN": 536.39, "HSE06": 536.34, "PBEsol": 536.35}, "in_r²SCAN": {"bader_charge_without_and_with_the_hole_e": [-1.46, -0.88], "correction_for_the_hole's_images_already_included_eV": 2.94}}], "agreement_of_the_functionals": {"shifts_whose_sign_they_agree_on": 6, "shifts_whose_sign_they_disagree_on": 0, "their_mean_span": "0.09 eV, or 12% of the shifts' mean size"}, "clean_face's_top_atoms'_binding_energies_in_r²SCAN_eV": ["O bonded to H and Si, 0.0 Å deep: 536.54", "Si bonded to O and 3 Ge, 1.5 Å deep: 104.56", "Si bonded to O, Si and 2 Ge, 1.6 Å deep: 104.53", "Si bonded to O, 2 Si and Ge, 1.6 Å deep: 104.51"], "structure": {"about": "In Å, with z along the outward normal. The atoms with lines are numbered, and the rest of the species and the slab's nearest atoms follow.", "cell_ang": [[11.067, 0.0, 0.0], [0.0, 11.067, 0.0], [0.0, 0.0, 25.0]], "atoms": ["Al1 0.00 0.00 0.00", "C2 0.04 -2.42 -1.90", "C3 1.86 0.43 0.42", "C4 -0.31 -3.64 -1.05", "C5 2.30 1.84 0.02", "Si6 0.39 -2.85 -3.73", "O7 -0.64 0.88 -1.35", "C -2.64 -1.26 0.50", "C -1.29 -0.93 1.14", "H -3.34 -1.72 1.20", "H -3.13 -0.37 0.11", "H -2.54 -1.96 -0.34", "H -0.84 -1.83 1.58", "H -1.45 -0.26 1.99", "H -0.46 -3.37 -0.01", "H -1.22 -4.11 -1.41", "H 0.48 -4.39 -1.09", "H -0.78 -1.69 -1.90", "H 0.95 -1.92 -1.53", "H 2.15 2.03 -1.05", "H 1.72 2.61 0.54", "H 3.35 2.02 0.25", "H 2.01 0.29 1.50", "H 2.52 -0.31 -0.05", "H -1.54 0.73 -1.64", "H -0.34 2.40 -1.83", "H 2.68 0.23 -2.34", "H -2.93 -5.39 -2.31", "Si 1.27 -1.08 -5.03", "Ge -1.47 -3.82 -4.90", "Ge 2.10 -4.61 -3.75", "H 2.54 -4.96 -2.32", "H -3.17 0.63 -2.30", "H 4.78 2.75 -1.80", "O -0.22 3.33 -2.17", "Ge -2.46 -5.73 -3.74", "O 5.44 3.26 -2.28", "H 5.58 -3.02 -1.95", "Si 2.57 -2.36 -6.52", "Ge 3.09 -0.13 -3.78"]}, "run_times": ["the ground state of a slab in VASP, in PBEsol and then r²SCAN, with its answer to a field (106 atoms): 894 s on 16 vCPUs (AMD EPYC).", "the ground state of a slab in VASP, in PBEsol and then r²SCAN and then HSE06 (106 atoms): 1,805 s on 16 vCPUs (AMD EPYC).", "a core hole of a slab in VASP, in PBEsol and then r²SCAN, 7 runs (106 atoms): 459 to 621 s each on 16 vCPUs (AMD EPYC, Intel Xeon).", "a core hole of a slab in VASP, in PBEsol and then r²SCAN and then HSE06, 7 runs (106 atoms): 751 to 1,279 s each on 16 vCPUs (AMD EPYC, Intel Xeon)."]}